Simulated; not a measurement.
{"formula": "CaNi3P2", "space_group": "C2/m", "property": "optical response and colour of a metal", "method": {"name": "r²SCAN", "program": "dft", "known_error": "In our tests on 21 metals, its reflectance near 633 nm missed the measured one by 4 percentage points in the median, but by 19 to 28 in copper, TiN and AuAl₂, and in an earlier test by 38 in VN."}, "notes": ["The spectrum is that of independent particles, without local fields or spin–orbit coupling. The free electrons' damping isn't calculated, but taken as 0.1 eV. The transitions between bands are smeared by 0.1 eV, and their lifetimes, which would smooth peaks and dips, are left out.", "A reflectance is a flat surface's at normal incidence, and the colour is that of its mirror reflection in daylight. They and ε are means over polarisations. The film is free-standing and has that mean ε, and the sunlight is AM1.5G. The sphere is far smaller than the wavelength, and a value for a range is a mean over photon energy.", "The lowest plasmon is taken as the first energy at which ε₁ rises through zero with an ε₂ under 2, or under 5 if that zero is sharp. The strongest peak of energy loss can lie far higher. Over 8 eV ε₁ often grazes zero, so the plasmon can be many eV wide, and another zero could have counted. Its energy hasn't been tested against measurement."], "values": {"unscreened_plasma_energy_of_free_electrons_eV": 2.5, "least_unscreened_plasma_energy_over_polarisations_eV": 1.79, "polarisation_of_plasmon_and_onset": "in the direction in which the crystal conducts best", "lowest_plasmon_eV": 18.32, "interband_onset_eV": null, "reflectance_percent": {"450 nm": 42, "550 nm": 48, "633 nm": 52, "650 nm": 53}, "permittivity_at_633_nm": {"ε1": -1.9, "ε2": 16}, "interband_ε2": {"0.5 eV": 51, "0.75 eV": 32, "1 eV": 27, "1.25 eV": 27, "1.5 eV": 22, "2 eV": 16, "3 eV": 9.2, "5 eV": 6.1}, "plasmonic_quality_−ε1/ε2_at_633_nm": 0.11, "colour_CIELAB": {"L*": 75, "a*": 0, "b*": 6, "C*": 6}, "sunlight_absorbed_by_an_opaque_piece_percent": 47, "daylight_through_a_10_nm_film_percent": 32, "width_of_hyperbolic_range_eV": 0.0, "absorption_of_a_small_sphere_in_water_um2_per_um3": {"400 to 700 nm": 21, "700 to 1350 nm": 5.7}, "mean_interband_ε2_from_800_to_2500_nm": 30}, "structure": {"cell": {"a": 14.997, "b": 3.665, "c": 9.158, "beta": 106.7}, "sites": [["Ca", "2a", 0, 0, 0], ["Ca", "4i", 0.1534, 0, 0.6996], ["Ni", "2d", 0, 0.5, 0.5], ["Ni", "4i", 0.0492, 0, 0.3358], ["Ni", "4i", 0.2203, 0, 0.3939], ["Ni", "4i", 0.3201, 0, 0.0291], ["Ni", "4i", 0.3703, 0, 0.791], ["P", "4i", 0.2009, 0, 0.1345], ["P", "4i", 0.3609, 0, 0.5476], ["P", "4i", 0.4688, 0, 0.2254]], "relaxed_in": "r²SCAN", "starting_structure": "a calculated one from the Alexandria database"}, "ground_state": {"method": "r²SCAN", "program": "dft", "energy_above_hull_meV_per_atom": 10, "magnetic_order": "none"}, "notes_on_the_results": {"notes": ["The free electrons' plasma energy is 2.50 eV (3.1 along b, 2.4 at 8° from a and 1.8 nearly perpendicular to the ab plane). The plasmon is given for light polarised in the direction in which the crystal conducts best. That polarisation's ε₁ first rises through zero at 0.99 eV, but with an ε₂ of 19 that is too damped to count as a plasmon. The lowest zero that is sharp, or has little loss, is the plasmon at 18.32 eV.", "For light polarised in the direction in which the crystal conducts best, the ε₂ of the transitions between bands is already over 1 at 0.3 eV, the lowest energy that is looked at, so no onset is given. A clear window, in which it stays under 1 just above the plasmon, is looked for only where the plasmon lies under 5 eV.", "At 633 nm, by axis, ε is −3.1 + 21i along b, −1.8 + 15i at 34° from c and −0.78 + 13i at 51° from a. Depending on the polarisation, the reflectance runs from 47 to 57%, a contrast of 10 points.", "The absorption of a small sphere of it in water has no strong, clear peak between 0.5 and 5 eV, but rises to 51 μm² per μm³ by 5 eV. The sphere's plasmon needs ε₁ near −3.5 and a small ε₂.", "From 0.42 eV to 1.83 eV, ε₁ is negative for one polarisation and positive for another, and that is the widest of several such stretches. But to count as hyperbolic it has to be larger in size than ε₂ in both, and no such range is 0.05 eV wide. Within that stretch it comes nearest at 1.67 eV, where ε is −5.9 + 18i at 6° from a and 7.7 + 23i along b."]}, "run_times": {"this_property": ["r²SCAN single point with independent-particle optics (18 atoms, 288 k-points, 144-point k-mesh for the optics, 249 bands, k·p interpolation between the k-points): 2.1 min on 16 vCPUs (AMD EPYC)."]}}